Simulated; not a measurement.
{"material": "amorphous Ga₀.₉Ta₀.₁O₁.₆ on Ge", "family": "amorphous insulators on silicon, germanium and other cubic channels", "design": {"channel": "Ge", "host": "Ga", "guest": "Ta", "share": 0.1, "nitrogen": 0}, "what": "one periodic stack of amorphous Ga₀.₉Ta₀.₁O₁.₆ and Ge(001), with two interfaces", "formula": "Ga50Ta6Ge88O106", "method": "A stack is periodic, with two abrupt interfaces on Ge(001), and has no native oxide, interlayer, hydrogen or fixed charge. The insulator has just enough extra anions to take the electrons of the faces' cut bonds. The insulator was melted and quenched between the faces by the learned potential PET-MAD, with every mass set to 25 u, under restraints that keep the channel whole, its back bonds free of anions, the anions apart and the film unpolarised. Then r²SCAN relaxed it for up to about eight steps at one k-point, with the channel's inner planes held, and lined up the two sides by the potentials at their atoms. The insulator's edges are medians over 6 cells of the glass alone, which PET-MAD quenched and r²SCAN relaxed. They are from PBE0 with 1/ε∞ of exact exchange, in one snapshot of PET-MAD's zero-point and 300 K vibrations. The channel's edges are HSE06's at r²SCAN's lattice, with the valence edge raised as spin–orbit coupling raises r²SCAN's. The code is our DFT code, but for the channel's lattice and spin–orbit shift and the glass's ε∞, which are VASP's.", "check_against_measurements": {"summary": "This method failed its check, against internal photoemission from one group on 12 channels and photoemission from seven groups on silicon. Between channels, a change in the insulator's conduction edge over the channel's valence edge was 0.68 eV off (root mean square), where 0.5 was allowed and predicting no change gives 0.70. A change of insulator was 0.69 eV off for electrons, against 0.64, and 0.87 for holes, against 0.92. Without silica, both were about twice as far off as predicting no change. Against internal photoemission, the conduction edges of insulators other than silica lay 0.5 eV too low on silicon, on average, and 0.5 eV too high on germanium. Barriers for holes were 0.7 eV too high on average, and Al₂O₃'s and HfO₂'s on silicon 0.9 to 2.3 eV too high. Nine of the alloy channels weren't compared, SiGe among them. The channel's gap, which the barrier for electrons subtracts, is unchecked, as are the density, the permittivity and the bonds.", "properties": {}}, "caveats": ["The potential feels no long-range field, and it sets where the ions near the interface end up, and so the interface's dipole. Melting eight pairs again in r²SCAN moved their mean barriers by up to 0.7 eV, and the standard errors leave that out.", "A stack has a gap if r²SCAN gives it over 0.3 eV at its one k-point. The others are averaged in, and the mean is unsound if they are the majority.", "By our own rule, a cell is partly crystallised if its cations' strongest Bragg peak is over half a perfect crystal's. Glassy ones have 0.15 to 0.4 of it, and some lie between.", "The hybrid's gaps of these glasses can miss those of real films by about 2 eV either way. Silica's is 9.9 eV against a measured 8.9 (Afanas'ev and Stesmans, 2000)."], "this_stack": {"electron_barrier_ev": 0.968, "hole_barrier_ev": 3.413, "r2scan_gap_at_one_k_point_ev": 0.491}, "mean_of_all_stacks": {"electron_barrier_ev": 0.684, "hole_barrier_ev": 3.696, "percent_with_a_gap": 100.0}, "partly_crystallised": false, "strongest_bragg_peak_of_the_cations": 0.219, "mean_atom_of_the_channel_faces": {"bonds_to_insulator_anions": 2.0, "bonds_to_insulator_cations": 0.0, "bonds_along_the_face": 0.0, "share_with_under_four_bonds": 0.0}, "largest_force_left_ev_angstrom": 0.065, "quench_ps": 13.8, "structure_from_learned_potential": {"lattice_angstrom": [[11.361, 0.0, 0.0], [0.0, 11.361, 0.0], [0.0, 0.0, 33.084]], "sites_fractional": [["Ge", 0.0477, 0.01, 0.4372], ["Ge", 0.2776, 0.3144, 0.4255], ["Ge", 0.984, 0.5019, 0.4235], ["Ge", 0.2883, 0.7574, 0.428], ["Ge", 0.4476, 0.0093, 0.4359], ["Ge", 0.8031, 0.2633, 0.433], ["Ge", 0.5031, 0.4934, 0.4175], ["Ge", 0.6969, 0.6919, 0.4435], ["Ge", 0.1274, 0.3974, 0.3818], ["Ge", 0.3608, 0.141, 0.3853], ["Ge", 0.1306, 0.8649, 0.3897], ["Ge", 0.3894, 0.6333, 0.3793], ["Ge", 0.6432, 0.3599, 0.3871], ["Ge", 0.9, 0.116, 0.3907], ["Ge", 0.6208, 0.8835, 0.4009], ["Ge", 0.8512, 0.6311, 0.3883], ["Ge", 0.0064, 0.252, 0.3446], ["Ge", 0.2451, 0.998, 0.3443], ["Ge", 0.9949, 0.749, 0.3465], ["Ge", 0.2572, 0.5109, 0.3404], ["Ge", 0.5044, 0.2482, 0.3441], ["Ge", 0.754, 0.9981, 0.35], ["Ge", 0.5153, 0.7668, 0.3443], ["Ge", 0.7484, 0.4972, 0.343], ["Ge", 0.125, 0.125, 0.3005], ["Ge", 0.375, 0.375, 0.3005], ["Ge", 0.125, 0.625, 0.3005], ["Ge", 0.375, 0.875, 0.3005], ["Ge", 0.625, 0.125, 0.3005], ["Ge", 0.875, 0.375, 0.3005], ["Ge", 0.625, 0.625, 0.3005], ["Ge", 0.875, 0.875, 0.3005], ["Ge", 0.0, 0.0, 0.2575], ["Ge", 0.25, 0.25, 0.2575], ["Ge", 0.0, 0.5, 0.2575], ["Ge", 0.25, 0.75, 0.2575], ["Ge", 0.5, 0.0, 0.2575], ["Ge", 0.75, 0.25, 0.2575], ["Ge", 0.5, 0.5, 0.2575], ["Ge", 0.75, 0.75, 0.2575], ["Ge", 0.125, 0.375, 0.2146], ["Ge", 0.375, 0.125, 0.2146], ["Ge", 0.125, 0.875, 0.2146], ["Ge", 0.375, 0.625, 0.2146], ["Ge", 0.625, 0.375, 0.2146], ["Ge", 0.875, 0.125, 0.2146], ["Ge", 0.625, 0.875, 0.2146], ["Ge", 0.875, 0.625, 0.2146], ["Ge", 0.0, 0.25, 0.1717], ["Ge", 0.25, 0.0, 0.1717], ["Ge", 0.0, 0.75, 0.1717], ["Ge", 0.25, 0.5, 0.1717], ["Ge", 0.5, 0.25, 0.1717], ["Ge", 0.75, 0.0, 0.1717], ["Ge", 0.5, 0.75, 0.1717], ["Ge", 0.75, 0.5, 0.1717], ["Ge", 0.125, 0.125, 0.1288], ["Ge", 0.375, 0.375, 0.1288], ["Ge", 0.125, 0.625, 0.1288], ["Ge", 0.375, 0.875, 0.1288], ["Ge", 0.625, 0.125, 0.1288], ["Ge", 0.875, 0.375, 0.1288], ["Ge", 0.625, 0.625, 0.1288], ["Ge", 0.875, 0.875, 0.1288], ["Ge", 0.0031, 0.0047, 0.0827], ["Ge", 0.2636, 0.2371, 0.0835], ["Ge", 0.0076, 0.4939, 0.0823], ["Ge", 0.2527, 0.7439, 0.086], ["Ge", 0.5052, 0.0016, 0.0856], ["Ge", 0.751, 0.2509, 0.0848], ["Ge", 0.4957, 0.4986, 0.0865], ["Ge", 0.7618, 0.7416, 0.0882], ["Ge", 0.1422, 0.3597, 0.04], ["Ge", 0.4037, 0.1254, 0.0354], ["Ge", 0.1437, 0.876, 0.0432], ["Ge", 0.3653, 0.6096, 0.0412], ["Ge", 0.6252, 0.381, 0.0449], ["Ge", 0.8696, 0.1294, 0.0384], ["Ge", 0.6411, 0.8743, 0.0502], ["Ge", 0.8861, 0.6305, 0.0411], ["Ge", 0.0129, 0.2435, 0.9951], ["Ge", 0.3103, 0.9593, 0.998], ["Ge", 0.0177, 0.7589, 0.9987], ["Ge", 0.2906, 0.4491, 0.9909], ["Ge", 0.5308, 0.2639, 0.9909], ["Ge", 0.7766, 0.9613, 0.0009], ["Ge", 0.5136, 0.7416, 0.0153], ["Ge", 0.7149, 0.5417, 0.0059], ["O", 0.1352, 0.4963, 0.5344], ["O", 0.842, 0.2302, 0.8298], ["O", 0.9515, 0.6177, 0.921], ["Ga", 0.2103, 0.7665, 0.679], ["O", 0.2537, 0.0247, 0.6763], ["Ga", 0.3295, 0.5004, 0.6689], ["O", 0.064, 0.0126, 0.8902], ["O", 0.036, 0.5751, 0.4658], ["O", 0.6114, 0.6504, 0.9868], ["Ga", 0.7094, 0.1138, 0.9236], ["Ga", 0.0848, 0.9146, 0.5252], ["O", 0.5436, 0.5825, 0.724], ["O", 0.8896, 0.8499, 0.7712], ["Ga", 0.7655, 0.6925, 0.6962], ["O", 0.914, 0.3725, 0.4446], ["Ga", 0.9852, 0.5207, 0.5638], ["O", 0.1012, 0.2537, 0.8783], ["O", 0.862, 0.1466, 0.9054], ["O", 0.3317, 0.0121, 0.5984], ["O", 0.0828, 0.2011, 0.5228], ["O", 0.0102, 0.0188, 0.6592], ["O", 0.915, 0.7858, 0.854], ["O", 0.7823, 0.6239, 0.7474], ["O", 0.6547, 0.3114, 0.8601], ["O", 0.2466, 0.4334, 0.6236], ["O", 0.8927, 0.2655, 0.6713], ["O", 0.1814, 0.8325, 0.6273], ["O", 0.9671, 0.4318, 0.7359], ["O", 0.1392, 0.7688, 0.8794], ["Ga", 0.1288, 0.55, 0.8192], ["Ga", 0.3456, 0.0734, 0.9024], ["O", 0.9803, 0.43, 0.6142], ["O", 0.285, 0.9956, 0.758], ["Ga", 0.8386, 0.3286, 0.7223], ["O", 0.5866, 0.579, 0.4529], ["Ga", 0.856, 0.0171, 0.7544], ["Ga", 0.5989, 0.4663, 0.6857], ["O", 0.6315, 0.7842, 0.6849], ["O", 0.5585, 0.5812, 0.8137], ["O", 0.084, 0.8132, 0.7094], ["O", 0.4636, 0.9211, 0.8191], ["O", 0.3326, 0.6663, 0.5698], ["Ga", 0.1516, 0.1025, 0.7615], ["Ta", 0.2585, 0.1407, 0.5023], ["O", 0.7151, 0.3843, 0.6152], ["Ga", 0.0226, 0.1433, 0.5703], ["O", 0.4634, 0.3955, 0.6723], ["O", 0.8972, 0.8692, 0.9916], ["O", 0.2607, 0.9928, 0.9474], ["O", 0.4682, 0.4844, 0.8846], ["O", 0.1117, 0.2149, 0.7211], ["O", 0.1302, 0.5307, 0.8815], ["O", 0.0213, 0.0099, 0.7428], ["Ga", 0.815, 0.8753, 0.8203], ["O", 0.1688, 0.1006, 0.4499], ["Ga", 0.1925, 0.7266, 0.5835], ["Ga", 0.1534, 0.6267, 0.4995], ["O", 0.1426, 0.3995, 0.7966], ["Ga", 0.6398, 0.9478, 0.6888], ["Ga", 0.9037, 0.6329, 0.8679], ["O", 0.2453, 0.4238, 0.9383], ["O", 0.7636, 0.4411, 0.7934], ["O", 0.8677, 0.1775, 0.7398], ["O", 0.7125, 0.5667, 0.6632], ["Ga", 0.6244, 0.6639, 0.8561], ["O", 0.9362, 0.4039, 0.5252], ["O", 0.7272, 0.0129, 0.7937], ["O", 0.0762, 0.1174, 0.9741], ["O", 0.08, 0.8237, 0.9514], ["Ga", 0.4504, 0.5846, 0.5905], ["O", 0.359, 0.8072, 0.6993], ["Ga", 0.4646, 0.0963, 0.6152], ["Ga", 0.8908, 0.473, 0.9378], ["O", 0.5503, 0.1538, 0.7978], ["Ta", 0.144, 0.6654, 0.9222], ["Ta", 0.9666, 0.1423, 0.8606], ["O", 0.2626, 0.3909, 0.7081], ["O", 0.3608, 0.2166, 0.6344], ["O", 0.3985, 0.4029, 0.4422], ["Ga", 0.0937, 0.9856, 0.9431], ["Ta", 0.7864, 0.398, 0.8474], ["O", 0.3994, 0.2068, 0.9242], ["Ga", 0.5646, 0.9956, 0.783], ["O", 0.1256, 0.1705, 0.6126], ["O", 0.2149, 0.3102, 0.4753], ["O", 0.6371, 0.2259, 0.9555], ["Ga", 0.9239, 0.5628, 0.7692], ["O", 0.2925, 0.5828, 0.8201], ["Ga", 0.3222, 0.3197, 0.5925], ["Ga", 0.0557, 0.8246, 0.7647], ["O", 0.7067, 0.9821, 0.9549], ["O", 0.375, 0.8753, 0.4479], ["O", 0.8848, 0.7475, 0.667], ["Ga", 0.9503, 0.8843, 0.6813], ["Ga", 0.8655, 0.3134, 0.6201], ["O", 0.0499, 0.9819, 0.575], ["Ga", 0.1287, 0.3657, 0.7422], ["Ga", 0.3009, 0.9637, 0.8126], ["Ga", 0.6826, 0.163, 0.8319], ["O", 0.0803, 0.1519, 0.8119], ["O", 0.2837, 0.0789, 0.8517], ["O", 0.1065, 0.6282, 0.9793], ["O", 0.4269, 0.8427, 0.9814], ["Ga", 0.5619, 0.9088, 0.8669], ["O", 0.9195, 0.9993, 0.8353], ["O", 0.2777, 0.2165, 0.7813], ["O", 0.1945, 0.6017, 0.6741], ["O", 0.4398, 0.6137, 0.6485], ["O", 0.8328, 0.5841, 0.5679], ["O", 0.4337, 0.3843, 0.9735], ["O", 0.4091, 0.1036, 0.4779], ["Ga", 0.1085, 0.5151, 0.6346], ["O", 0.1468, 0.8862, 0.8088], ["O", 0.0693, 0.6285, 0.5983], ["O", 0.904, 0.3948, 0.8889], ["O", 0.5331, 0.9492, 0.7329], ["O", 0.6889, 0.3909, 0.7237], ["O", 0.0638, 0.6552, 0.7768], ["O", 0.7512, 0.6767, 0.4933], ["O", 0.6747, 0.8142, 0.8374], ["Ga", 0.7329, 0.5515, 0.6096], ["O", 0.4555, 0.4186, 0.583], ["Ga", 0.4193, 0.7922, 0.9257], ["O", 0.9926, 0.9442, 0.4814], ["Ga", 0.4335, 0.2383, 0.7713], ["O", 0.5457, 0.7512, 0.894], ["Ga", 0.3875, 0.3612, 0.9103], ["O", 0.4708, 0.391, 0.7841], ["O", 0.2786, 0.6641, 0.4697], ["Ga", 0.6456, 0.5235, 0.7654], ["O", 0.2257, 0.9944, 0.5214], ["O", 0.44, 0.9406, 0.9033], ["Ta", 0.1882, 0.0165, 0.6245], ["O", 0.5714, 0.1774, 0.5857], ["O", 0.6465, 0.0562, 0.8738], ["O", 0.3078, 0.2317, 0.5474], ["O", 0.7972, 0.9653, 0.7026], ["O", 0.683, 0.3966, 0.5337], ["O", 0.3065, 0.6824, 0.9309], ["O", 0.9492, 0.5324, 0.826], ["Ga", 0.1027, 0.3863, 0.9084], ["Ga", 0.3843, 0.9923, 0.7089], ["O", 0.6089, 0.6041, 0.5758], ["O", 0.121, 0.7577, 0.5332], ["O", 0.7774, 0.2095, 0.4822], ["Ga", 0.9835, 0.1402, 0.6961], ["Ga", 0.8157, 0.2969, 0.5258], ["Ga", 0.5938, 0.3314, 0.578], ["Ga", 0.3612, 0.27, 0.6863], ["Ga", 0.7067, 0.5654, 0.5293], ["Ga", 0.4883, 0.7113, 0.6917], ["O", 0.0077, 0.3657, 0.9568], ["O", 0.7493, 0.5661, 0.8685], ["O", 0.8729, 0.2167, 0.5745], ["O", 0.753, 0.4671, 0.9617], ["Ga", 0.0852, 0.359, 0.5064], ["O", 0.5173, 0.0096, 0.6592], ["Ta", 0.4151, 0.4804, 0.8298], ["O", 0.4303, 0.1677, 0.7202], ["Ga", 0.0507, 0.884, 0.8548], ["Ga", 0.2045, 0.2539, 0.8298], ["O", 0.3226, 0.3477, 0.8541]]}, "structure_after_r2scan": {"lattice_angstrom": [[11.361, 0.0, 0.0], [0.0, 11.361, 0.0], [0.0, 0.0, 33.084]], "sites_fractional": [["Ge", 0.0307, 0.0125, 0.4343], ["Ge", 0.263, 0.3181, 0.4248], ["Ge", 0.9749, 0.4951, 0.4203], ["Ge", 0.2725, 0.7597, 0.428], ["Ge", 0.4269, 0.0136, 0.4367], ["Ge", 0.7858, 0.2653, 0.4308], ["Ge", 0.492, 0.4937, 0.4169], ["Ge", 0.6784, 0.6974, 0.444], ["Ge", 0.119, 0.3961, 0.3789], ["Ge", 0.3513, 0.1459, 0.3853], ["Ge", 0.122, 0.8693, 0.389], ["Ge", 0.3782, 0.635, 0.3803], ["Ge", 0.6343, 0.3653, 0.3862], ["Ge", 0.8859, 0.1175, 0.3901], ["Ge", 0.6059, 0.8872, 0.4013], ["Ge", 0.843, 0.6366, 0.3901], ["Ge", 0.0004, 0.2474, 0.3435], ["Ge", 0.2437, 0.9974, 0.3438], ["Ge", 0.9925, 0.7474, 0.3459], ["Ge", 0.2545, 0.5088, 0.3394], ["Ge", 0.5008, 0.2465, 0.3436], ["Ge", 0.7482, 0.9946, 0.3488], ["Ge", 0.51, 0.7634, 0.3443], ["Ge", 0.7482, 0.4982, 0.3429], ["Ge", 0.125, 0.125, 0.3005], ["Ge", 0.375, 0.375, 0.3005], ["Ge", 0.125, 0.625, 0.3005], ["Ge", 0.375, 0.875, 0.3005], ["Ge", 0.625, 0.125, 0.3005], ["Ge", 0.875, 0.375, 0.3005], ["Ge", 0.625, 0.625, 0.3005], ["Ge", 0.875, 0.875, 0.3005], ["Ge", 0.0, 0.0, 0.2575], ["Ge", 0.25, 0.25, 0.2575], ["Ge", 0.0, 0.5, 0.2575], ["Ge", 0.25, 0.75, 0.2575], ["Ge", 0.5, 0.0, 0.2575], ["Ge", 0.75, 0.25, 0.2575], ["Ge", 0.5, 0.5, 0.2575], ["Ge", 0.75, 0.75, 0.2575], ["Ge", 0.125, 0.375, 0.2146], ["Ge", 0.375, 0.125, 0.2146], ["Ge", 0.125, 0.875, 0.2146], ["Ge", 0.375, 0.625, 0.2146], ["Ge", 0.625, 0.375, 0.2146], ["Ge", 0.875, 0.125, 0.2146], ["Ge", 0.625, 0.875, 0.2146], ["Ge", 0.875, 0.625, 0.2146], ["Ge", 0.0, 0.25, 0.1717], ["Ge", 0.25, 0.0, 0.1717], ["Ge", 0.0, 0.75, 0.1717], ["Ge", 0.25, 0.5, 0.1717], ["Ge", 0.5, 0.25, 0.1717], ["Ge", 0.75, 0.0, 0.1717], ["Ge", 0.5, 0.75, 0.1717], ["Ge", 0.75, 0.5, 0.1717], ["Ge", 0.125, 0.125, 0.1288], ["Ge", 0.375, 0.375, 0.1288], ["Ge", 0.125, 0.625, 0.1288], ["Ge", 0.375, 0.875, 0.1288], ["Ge", 0.625, 0.125, 0.1288], ["Ge", 0.875, 0.375, 0.1288], ["Ge", 0.625, 0.625, 0.1288], ["Ge", 0.875, 0.875, 0.1288], ["Ge", 0.9983, 0.0056, 0.083], ["Ge", 0.2581, 0.2396, 0.0836], ["Ge", 0.002, 0.4976, 0.0821], ["Ge", 0.2496, 0.7457, 0.0863], ["Ge", 0.5036, 0.0024, 0.0848], ["Ge", 0.7452, 0.2563, 0.0861], ["Ge", 0.4913, 0.5004, 0.0869], ["Ge", 0.7568, 0.7454, 0.0875], ["Ge", 0.1305, 0.3598, 0.0406], ["Ge", 0.3886, 0.12, 0.0347], ["Ge", 0.1305, 0.8705, 0.0431], ["Ge", 0.3606, 0.6115, 0.0414], ["Ge", 0.6147, 0.3795, 0.0448], ["Ge", 0.861, 0.1342, 0.0406], ["Ge", 0.6384, 0.8761, 0.0471], ["Ge", 0.8714, 0.6279, 0.0389], ["Ge", 0.003, 0.2388, 0.9968], ["Ge", 0.2842, 0.956, 0.9972], ["Ge", 0.0219, 0.7366, 0.9986], ["Ge", 0.2703, 0.4541, 0.9929], ["Ge", 0.5081, 0.2644, 0.9927], ["Ge", 0.7706, 0.9781, 0.9994], ["Ge", 0.5045, 0.7438, 0.0136], ["Ge", 0.698, 0.5387, 0.0045], ["O", 0.106, 0.4996, 0.5383], ["O", 0.7959, 0.2219, 0.8314], ["O", 0.9212, 0.5997, 0.9231], ["Ga", 0.1695, 0.7715, 0.6797], ["O", 0.2085, 0.0315, 0.6765], ["Ga", 0.2886, 0.5039, 0.6704], ["O", 0.017, 0.9964, 0.8943], ["O", 0.05, 0.5264, 0.4662], ["O", 0.5991, 0.6494, 0.9846], ["Ga", 0.6676, 0.1089, 0.9235], ["Ga", 0.0548, 0.92, 0.5233], ["O", 0.5029, 0.5926, 0.7252], ["O", 0.8539, 0.8491, 0.7722], ["Ga", 0.7273, 0.7009, 0.6973], ["O", 0.9056, 0.3655, 0.4407], ["Ga", 0.9491, 0.524, 0.5645], ["O", 0.0616, 0.2418, 0.879], ["O", 0.8206, 0.1405, 0.9071], ["O", 0.2862, 0.0192, 0.5989], ["O", 0.0515, 0.2175, 0.5191], ["O", 0.9681, 0.0251, 0.6582], ["O", 0.8635, 0.7815, 0.8572], ["O", 0.742, 0.6298, 0.7487], ["O", 0.6038, 0.3116, 0.8548], ["O", 0.2091, 0.4399, 0.624], ["O", 0.8455, 0.2699, 0.6715], ["O", 0.138, 0.8387, 0.6283], ["O", 0.9234, 0.432, 0.7362], ["O", 0.0828, 0.7346, 0.8757], ["Ga", 0.0865, 0.5378, 0.8221], ["Ga", 0.2908, 0.0644, 0.9047], ["O", 0.9432, 0.433, 0.6147], ["O", 0.2324, 0.989, 0.7579], ["Ga", 0.792, 0.3336, 0.7232], ["O", 0.5723, 0.5805, 0.453], ["Ga", 0.8045, 0.0236, 0.7546], ["Ga", 0.5546, 0.4775, 0.6867], ["O", 0.5922, 0.7901, 0.6841], ["O", 0.5201, 0.5711, 0.8142], ["O", 0.0544, 0.8196, 0.7142], ["O", 0.4155, 0.916, 0.8185], ["O", 0.2911, 0.6699, 0.5711], ["Ga", 0.1016, 0.0985, 0.7609], ["Ta", 0.2308, 0.1494, 0.5011], ["O", 0.6761, 0.3884, 0.6151], ["Ga", 0.9912, 0.1563, 0.5661], ["O", 0.4199, 0.4004, 0.6764], ["O", 0.9079, 0.919, 0.9839], ["O", 0.217, 0.9723, 0.9484], ["O", 0.4334, 0.4739, 0.8852], ["O", 0.0641, 0.2152, 0.722], ["O", 0.0972, 0.5046, 0.8826], ["O", 0.9636, 0.0163, 0.7372], ["Ga", 0.7722, 0.8695, 0.8202], ["O", 0.1473, 0.1077, 0.4475], ["Ga", 0.1509, 0.7328, 0.5849], ["Ga", 0.1374, 0.6254, 0.5032], ["O", 0.0967, 0.39, 0.7977], ["Ga", 0.5943, 0.9544, 0.6883], ["Ga", 0.8642, 0.6285, 0.8721], ["O", 0.222, 0.4284, 0.9404], ["O", 0.7358, 0.4462, 0.7928], ["O", 0.8155, 0.1846, 0.7411], ["O", 0.6732, 0.574, 0.6639], ["Ga", 0.5838, 0.6598, 0.856], ["O", 0.9021, 0.4184, 0.523], ["O", 0.6819, 0.0075, 0.7937], ["O", 0.0631, 0.1248, 0.9691], ["O", 0.053, 0.7963, 0.9489], ["Ga", 0.4119, 0.5895, 0.5912], ["O", 0.3189, 0.8126, 0.6978], ["Ga", 0.4213, 0.1021, 0.6148], ["Ga", 0.8636, 0.4526, 0.9374], ["O", 0.5049, 0.1461, 0.7975], ["Ta", 0.116, 0.6422, 0.9205], ["Ta", 0.923, 0.1328, 0.8624], ["O", 0.213, 0.3917, 0.7076], ["O", 0.3225, 0.2246, 0.6347], ["O", 0.3873, 0.4022, 0.4411], ["Ga", 0.0345, 0.971, 0.9494], ["Ta", 0.7413, 0.3941, 0.8476], ["O", 0.3373, 0.2006, 0.9263], ["Ga", 0.5193, 0.9881, 0.783], ["O", 0.087, 0.1795, 0.6108], ["O", 0.1968, 0.3152, 0.474], ["O", 0.5874, 0.227, 0.9496], ["Ga", 0.877, 0.5537, 0.7726], ["O", 0.2502, 0.5717, 0.8218], ["Ga", 0.2833, 0.3261, 0.5925], ["Ga", 0.0151, 0.8036, 0.7685], ["O", 0.6739, 0.9866, 0.9585], ["O", 0.3634, 0.8753, 0.4472], ["O", 0.8525, 0.7613, 0.6733], ["Ga", 0.9194, 0.8977, 0.6888], ["Ga", 0.8268, 0.3179, 0.6198], ["O", 0.0147, 0.9932, 0.5718], ["Ga", 0.0826, 0.3652, 0.7429], ["Ga", 0.2519, 0.9594, 0.8127], ["Ga", 0.6373, 0.1581, 0.8315], ["O", 0.0332, 0.1421, 0.812], ["O", 0.2365, 0.072, 0.8525], ["O", 0.101, 0.6052, 0.98], ["O", 0.4013, 0.838, 0.981], ["Ga", 0.5174, 0.9052, 0.8656], ["O", 0.8724, 0.9935, 0.8374], ["O", 0.2315, 0.2062, 0.782], ["O", 0.1564, 0.6075, 0.6741], ["O", 0.4047, 0.6148, 0.6493], ["O", 0.7954, 0.587, 0.5695], ["O", 0.4087, 0.3806, 0.9744], ["O", 0.383, 0.1073, 0.4781], ["Ga", 0.0704, 0.5194, 0.635], ["O", 0.0995, 0.8783, 0.8113], ["O", 0.0284, 0.6343, 0.5994], ["O", 0.8526, 0.3778, 0.8888], ["O", 0.486, 0.9498, 0.7323], ["O", 0.6443, 0.401, 0.7247], ["O", 0.0224, 0.641, 0.7773], ["O", 0.7303, 0.6805, 0.4941], ["O", 0.6275, 0.8087, 0.8336], ["Ga", 0.6921, 0.5552, 0.6102], ["O", 0.4181, 0.4243, 0.5836], ["Ga", 0.3834, 0.7933, 0.926], ["O", 0.9706, 0.9422, 0.4772], ["Ga", 0.3865, 0.2302, 0.7721], ["O", 0.5089, 0.7513, 0.8936], ["Ga", 0.3602, 0.3531, 0.9131], ["O", 0.4176, 0.3831, 0.7841], ["O", 0.2531, 0.6725, 0.4707], ["Ga", 0.6098, 0.5312, 0.7657], ["O", 0.1928, 0.0026, 0.5191], ["O", 0.3979, 0.9403, 0.9026], ["Ta", 0.1417, 0.0243, 0.6247], ["O", 0.5288, 0.1827, 0.5851], ["O", 0.6049, 0.0507, 0.8736], ["O", 0.276, 0.2363, 0.5476], ["O", 0.7478, 0.9761, 0.7034], ["O", 0.6475, 0.4028, 0.5335], ["O", 0.2749, 0.6799, 0.9247], ["O", 0.9126, 0.5316, 0.8299], ["Ga", 0.0892, 0.3648, 0.9122], ["Ga", 0.3362, 0.9941, 0.7094], ["O", 0.5704, 0.6091, 0.5754], ["O", 0.088, 0.7614, 0.5329], ["O", 0.7518, 0.2212, 0.4804], ["Ga", 0.9343, 0.1459, 0.6961], ["Ga", 0.7837, 0.3093, 0.5244], ["Ga", 0.5559, 0.3361, 0.5773], ["Ga", 0.3162, 0.2731, 0.6871], ["Ga", 0.6735, 0.5719, 0.5296], ["Ga", 0.4492, 0.7183, 0.6918], ["O", 0.9844, 0.3557, 0.957], ["O", 0.7085, 0.5619, 0.8694], ["O", 0.8397, 0.2278, 0.5726], ["O", 0.7266, 0.4528, 0.962], ["Ga", 0.0547, 0.3783, 0.5007], ["O", 0.4742, 0.0141, 0.6581], ["Ta", 0.3726, 0.4687, 0.8309], ["O", 0.382, 0.1662, 0.7203], ["Ga", 0.0058, 0.8703, 0.8587], ["Ga", 0.1617, 0.242, 0.8309], ["O", 0.2813, 0.3383, 0.8553]]}, "definitions": "The barrier for holes is the channel's valence edge less the insulator's, and that for electrons is the insulator's conduction edge less the channel's. By our own rule, the glass's valence edge passes over one filled level for every 20 anions, which in oxides usually puts it 0.2 to 0.7 eV under the highest, and with nitrogen can put it further. Its conduction edge passes over up to as many empty levels that are spread over fewer than ten atoms.", "run_times": ["r²SCAN and HSE06 on the channel's crystal in our DFT code (8 atoms): 44 s on 16 vCPUs (Intel Xeon).", "melt, quench and vibrations of the glass with PET-MAD, 6 runs (120 atoms): 2,611 to 5,065 s each on 4 vCPUs (AMD EPYC).", "r²SCAN relaxation of the glass in our DFT code, 6 runs (120 atoms): 136 to 478 s each on 16 vCPUs (AMD EPYC, Intel Xeon).", "levels of the glass in our DFT code, once with HSE06 and twice with dielectric-dependent PBE0, 6 runs (120 atoms): 366 to 683 s each on 16 vCPUs (AMD EPYC).", "melt and quench of the insulator on the channel with PET-MAD, 10 runs (250 atoms): 560 to 2,364 s each on 16 vCPUs (AMD EPYC, Intel Xeon).", "r²SCAN relaxation of the stack in our DFT code, 10 runs (250 atoms): 265 to 621 s each on 16 vCPUs (AMD EPYC, Intel Xeon)."]}